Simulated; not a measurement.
{"property": "binding of a point defect to a dislocation", "host": "GaAs", "host_structure": "zinc-blende", "dislocation": "Frank partial of vacancy type", "burgers_vector": "1/3⟨111⟩, 3.27 Å long", "line": "⟨110⟩", "fault_plane": "{111}", "core": "As core", "form": "a bonding that the learned potential proposed, split or spread over 10 Å", "defect": "Ge in place of As", "series": ["Substitutes for As, and its vacancy, at the Frank partial of vacancy type (As core) in GaAs, by defect", "Ge in place of As at the dislocations of GaAs, by dislocation"], "definition": "The defect's energy in the perfect crystal less that at its best place found at the core, each over the same cell without it, so that a positive value means attraction. The defect is defined by the atoms added and removed, and may take any shape. The main value has the Fermi level 58% of the way up each method's own gap, which is about as near to the middle as the clean cores stay neutral in both r²SCAN and HSE06, and on each side the charge that HSE06 makes stable there, among those found. The cores' own bands keep their filling.", "cell": "A periodic cell of 616 atoms, 16.0 Å long along the line, has two straight dislocations of opposite sign, joined by a ribbon of intrinsic stacking fault. Each lies 18 Å from the nearest other, and the cell was strained to cancel its mean stress, except along the line. The two cores are chemically unlike, and can carry opposite charges, which shifts each one's electrostatic potential. One dislocation takes the defect.", "method": "Plane-wave PAW DFT in our DFT code, at 0 K, with no vibrations or spin–orbit coupling. Every run has a cutoff of 330 eV (the middle of its fade, and below the program's default for many elements), with our DFT code's larger frozen core for As, and Gaussian smearing of 0.01 eV. r²SCAN relaxed the structures, at its own lattice. The values in HSE06 and a dielectric-dependent r²SCAN hybrid (8.6% exact exchange, which is 1/ε∞ in r²SCAN) are single points on those. Each supercell's energy follows our DFT code's search for lower electronic states, magnetic ones included. The reference is a perfect supercell of 576 atoms with the same length along the line. Forces are under 0.02 eV/Å, at the k-point (¼, ¼, ¼). Charged cells have Kumagai and Oba's correction, with r²SCAN's static permittivity (a mean of 13.7), and the two cells are aligned by the potential at the atoms farthest from the cores. A charge counts only where our own test finds its carriers bound to the defect, and not spread through the cell or along a core. A carrier that only a hybrid's own relaxation would trap is missed.", "search": "At the core the learned potential PET-MAD made 69 relaxations, from unlike sites and from random leaps. At each charge of the main search another learned potential relaxed 49 starts. DFT relaxed 46 structures: the lowest of those and some sites picked for their strain or bonding, and at other charges its own lowest and some with a bond opened, and some in or beside the form in which the clean core traps a pair of carriers. The perfect crystal was searched likewise, with 3 in DFT.", "known_errors": "This kind of calculation missed its small check against measurements. In Si, r²SCAN binds neutral O 44% and neutral B 90% more strongly than measured, and neutral Au 53% more weakly, though measurements average over sites. A weaker check of sites, mostly against images of nitride alloys, passed with 9 of 10: in eight cases in GaN, AlN and diamond (four from one experiment) r²SCAN puts the solute on the observed side of the core, as its size alone would, and in GaN it picks the dislocation that gathers more Al, but not the one that gathers more Mg. Binding energies in other hosts, and the charge levels, are unchecked. In 15 repeats, a cell with 1.8 times the atoms changed r²SCAN's binding by 0.025 eV (3%) on average, and by up to 0.08 eV (20%) for a charged dopant in GaAs. In 5, a longer line changed it by 0.016 eV (1%) on average. In 29 random cases, two searches from different seeds, one twice as wide and neither with exchanges of atoms, gave main values within 0.05 eV in 25. For a vacancy and an interstitial in SiC they differed by 0.6 and 0.7 eV (19 and 66%). In 6 cases the energy at some charge differed by over 0.1 eV, so the other charges and the levels are less sure. On 67 bindings in 14 semiconductors, r²SCAN in VASP differed by 0.024 eV (2%) on average, and at most by 0.18 eV (43%), for Cu in InP. That leaves out five in which VASP ended in another spin state, and those in which it gave no value. In 58 tests of r²SCAN, PBEsol and RPBE on small cells, these settings gave forces within 0.5% of those at 600 eV with the default cores.", "doubts": ["A charged defect's binding here includes the electrostatic potential of a charged line, which depends on the distance to the other core, and in a real crystal on its screening.", "Some of these results are doubtful; see the notes after them."], "charge": {"at_the_core": 1, "in_the_perfect_crystal": -1}, "binding_energy_eV": {"r²SCAN": 0.83, "HSE06": 0.89, "dielectric-dependent r²SCAN hybrid": 0.8}, "agreement": "All find attraction. They span 0.09 eV, or 11% of their mean size.", "by_charge": {"+3": {"r²SCAN at the core": "4 Ga at 2.47–2.48 Å, 0.0 μB, but not stable while the clean core is neutral, so the core itself may hold these carriers", "r²SCAN in the perfect crystal": "not calculated"}, "+2": {"r²SCAN at the core": "4 Ga at 2.46–2.48 Å, 1.0 μB, but not stable while the clean core is neutral, so the core itself may hold these carriers", "r²SCAN in the perfect crystal": "not calculated"}, "+1": {"r²SCAN at the core": "3 Ga + 1 As at 2.39–2.53 Å, 0.0 μB", "r²SCAN in the perfect crystal": "leaves holes in a band"}, "0": {"r²SCAN at the core": "3 Ga + 1 As at 2.40–2.55 Å, 1.0 μB", "r²SCAN in the perfect crystal": "leaves holes in a band"}, "−1": {"r²SCAN at the core": "3 Ga + 1 As at 2.44–2.56 Å, 0.0 μB", "r²SCAN in the perfect crystal": "4 Ga at 2.40 Å, 0.0 μB", "binding_eV": {"r²SCAN": 0.59, "HSE06": 0.63}}}, "charge_levels": {"about": "Transitions between the charges that count, in eV above the perfect crystal's valence edge, so with no shallow, hydrogen-like ones. HSE06 has only the charges that r²SCAN makes stable, or nearly so, in or near its gap, at the core or in the crystal. The core's are given only within the window in which the clean core stays neutral, as judged by the clean array's bands and by opening or forming a bond to trap two carriers, with like trials of one. Here it's narrowed by a deeper trap, which separate runs found by relaxing a guest's charged form without the guest.", "r²SCAN": {"crystal's_gap": 0.96, "in_the_perfect_crystal": "none found", "window": [0.5, 0.77], "at_the_core": {"+1/−1": 0.67}, "binding_eV_with_the_Fermi_level_at_the_window's_ends": [0.94, 0.59]}, "HSE06": {"crystal's_gap": 1.36, "in_the_perfect_crystal": "none found", "window": [0.74, 1.06], "at_the_core": {"+1/−1": 0.92}, "binding_eV_with_the_Fermi_level_at_the_window's_ends": [0.99, 0.63]}}, "by_place": {"about": "r²SCAN's binding at each unlike place that it relaxed, with the charge −1 there and in the perfect crystal.", "columns": ["x from the core's middle (Å)", "y", "the clean site's volume (% over the crystal's)", "nearest atoms", "binding (eV)"], "rows": [[-1.0, -3.9, 13.4, "3 Ga + 1 As at 2.44–2.56 Å", 0.59], [-1.1, -4.0, 12.9, "3 Ga + 1 As at 2.42–2.56 Å", 0.56], [-0.9, 5.0, -2.9, "3 Ga + 1 As at 2.41–2.60 Å", 0.54], [0.1, 2.0, -2.3, "3 Ga + 1 As at 2.39–2.54 Å", 0.47], [1.2, -1.1, 12.4, "3 Ga + 1 As at 2.43–2.49 Å", 0.36], [-2.9, 0.1, 13.5, "4 Ga at 2.42–2.55 Å", 0.32], [0.1, 2.0, -2.3, "3 Ga + 1 As at 2.40–2.56 Å", 0.09], [-9.4, -9.8, 0.1, "4 Ga at 2.40 Å", 0.06, "between the dislocations"], [0.6, 0.7, 13.4, "3 Ga + 1 As at 2.42–2.51 Å", 0.0], [3.7, 1.8, -6.0, "4 Ga at 2.35–2.38 Å", -0.3]]}, "structures_in_r²SCAN": {"about": "Of the main states. Atoms are given in Å from the guest, with z along the line, and at the core y normal to {111}. The crystal's nearest neighbours are 2.45 Å apart. A Löwdin charge depends on its basis, and suits only a comparison of the two places.", "clean_core": {"period_ang": 8.02, "in_8.02_ang_of_line": {"rings_of_3_4_5_or_7_atoms": {"5": 7, "7": 7}, "atoms_without_their_four_usual_neighbours": {"As bonded to 1 As and 2 Ga": 1, "As bonded to 1 As and 3 Ga": 5, "As bonded to 3 Ga": 1}}, "shortest_and_longest_bonds_ang": {"Ga–As": [2.4, 2.64], "As–As": [2.52, 2.53]}, "least_and_greatest_bond_angle_deg": [88, 135]}, "at_the_core": {"ang_from_the_core's_middle": 5.2, "side": "away from the extra half-plane (stretched)", "clean_site's_Voronoi_volume_percent_over_the_crystal's": -2.9, "clean_site's_neighbours": {"Ga": 4}, "electron's_potential_energy_at_the_clean_site_over_the_far_atoms'_eV": 0.15, "nearest_atoms": "3 Ga + 1 As at 2.39–2.53 Å", "ang_off_its_site": 1.18, "host_atoms_that_moved_over_0.3_bonds": 3, "Lowdin_charge_e": -0.02, "moment_added_to_the_cell_muB": 0.0, "charge_correction_eV": 0.05, "atoms": ["Ge 0.00 0.00 0.00", "Ga -0.58 -1.70 -1.59", "Ga 2.33 0.57 0.52", "Ga -1.05 -0.19 2.22", "As -0.74 2.10 -1.19", "As -0.95 2.26 2.66", "Ga -2.11 2.89 0.65", "As 3.53 -0.25 -1.41", "As 1.00 -3.57 -1.17", "As 2.50 2.97 0.65", "As -3.07 -1.99 -1.44", "As 0.36 -1.11 -3.79", "Ga 1.25 3.57 -1.33", "Ga 2.38 0.39 -3.45", "As 0.27 -0.89 4.15", "As 3.54 -0.19 2.52", "As -3.08 -1.75 2.59", "Ga -4.25 -1.00 0.57"]}, "in_the_perfect_crystal": {"nearest_atoms": "4 Ga at 2.40 Å", "ang_off_its_site": 0.0, "host_atoms_that_moved_over_0.3_bonds": 0, "Lowdin_charge_e": -0.16, "moment_added_to_the_cell_muB": 0.0, "charge_correction_eV": 0.05, "atoms": ["Ge 0.00 0.00 0.00", "Ga -1.13 0.80 1.96", "Ga -1.13 0.80 -1.96", "Ga 2.26 0.80 0.00", "Ga 0.00 -2.40 0.00", "As -0.01 0.01 4.01", "As -0.01 0.01 -4.01", "As 1.15 -3.28 2.00", "As 2.33 3.27 0.00", "As 3.48 0.01 2.00", "As -2.31 -3.28 0.00", "As -3.47 0.01 -2.02", "As -3.47 0.01 2.01", "As -1.16 3.27 2.01", "As 3.48 0.01 -2.00", "As -1.16 3.27 -2.02", "As 1.15 -3.28 -2.00"]}}, "notes_on_the_results": {"doubts": ["With the guest replaced by As again, the dislocation relaxed up to 0.13 eV below the clean cell in r²SCAN. In every method such a fall is taken off the binding of each state whose core has changed in that way, which for the main one is 0.13 eV in r²SCAN, 0.16 eV in HSE06 and 0.14 eV in the dielectric-dependent r²SCAN hybrid. A state that is only about halfway there is unsure by the whole fall, and a level includes any difference between its two charges' falls."]}, "run_times": ["r²SCAN relaxation of the host alone in the dipole's cell, with a search for lower electronic states, in our DFT code (616 atoms): 56 s on one H200.", "a search of a defect's sites and shapes, with the learned potential PET-MAD, 2 runs (576 to 616 atoms): 220 to 234 s each on 16 vCPUs (AMD EPYC, Intel Xeon).", "r²SCAN relaxation of the defect in the dipole's cell, with a search for lower electronic states, in our DFT code, 46 runs (616 atoms): 55 to 185 s each on one H100.", "relaxations with a learned potential, and not DFT, 8 runs (576 to 616 atoms): 3 to 17 s each on one shared H100.", "r²SCAN relaxation of the host after the guest has left, in the dipole's cell, with a search for lower electronic states, in our DFT code, 8 runs (616 atoms): 59 to 96 s each on one H100.", "HSE06 single point of the defect in the dipole's cell, with a search for lower electronic states, in our DFT code, 4 runs (616 atoms): 116 to 129 s each on one H100.", "HSE06 single point of the host alone in the dipole's cell, with a search for lower electronic states, in our DFT code (616 atoms): 108 s on one H200.", "HSE06 single point of the host after the guest has left, in the dipole's cell, with a search for lower electronic states, in our DFT code (616 atoms): 120 s on one H100.", "r²SCAN relaxation of carriers that the clean core traps, in the dipole's cell, with a search for lower electronic states, in our DFT code, 2 runs (616 atoms): 76 to 83 s each on one H200.", "HSE06 single point of carriers that the clean core traps, in the dipole's cell, with a search for lower electronic states, in our DFT code (616 atoms): 102 s on one H200.", "r²SCAN relaxation of carriers that the clean core traps, in the dipole's cell, with a search for lower electronic states, in our DFT code, 6 runs (616 atoms): 65 to 167 s each on one H100.", "HSE06 single point of carriers that the clean core traps, in the dipole's cell, with a search for lower electronic states, in our DFT code, 2 runs (616 atoms): 119 to 142 s each on one H100.", "dielectric-dependent r²SCAN hybrid single point of the defect in the dipole's cell, with a search for lower electronic states, in our DFT code (616 atoms): 158 s on one H100.", "dielectric-dependent r²SCAN hybrid single point of the host alone in the dipole's cell, with a search for lower electronic states, in our DFT code (616 atoms): 134 s on one H200.", "dielectric-dependent r²SCAN hybrid single point of the host after the guest has left, in the dipole's cell, with a search for lower electronic states, in our DFT code (616 atoms): 155 s on one H100.", "r²SCAN relaxation of the host alone in the perfect supercell, with a search for lower electronic states, in our DFT code (576 atoms): 41 s on one H100.", "r²SCAN relaxation of the defect in the perfect supercell, with a search for lower electronic states, in our DFT code, 3 runs (576 atoms): 55 to 102 s each on one H100.", "HSE06 single point of the defect in the perfect supercell, with a search for lower electronic states, in our DFT code (576 atoms): 100 s on one H100.", "HSE06 single point of the host alone in the perfect supercell, with a search for lower electronic states, in our DFT code (576 atoms): 87 s on one H200.", "dielectric-dependent r²SCAN hybrid single point of the defect in the perfect supercell, with a search for lower electronic states, in our DFT code (576 atoms): 126 s on one H100.", "dielectric-dependent r²SCAN hybrid single point of the host alone in the perfect supercell, with a search for lower electronic states, in our DFT code (576 atoms): 114 s on one H200."]}